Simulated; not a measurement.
{"step": "SiH2N(C(CH3)(NCH3))(CH3)* → SiHN(C(CH3)(NCH3))(CH3)* + H*", "face": "δ-Ni₂Si(100)", "about": "Part of a network of reactions for the thermal atomic layer deposition of Ni2Si on itself. The slab was cut from the crystal at rev-vdW-DF2's lattice (a = 5.016, b = 3.715, c = 7.040 Å), and is 6.9 Å thick, with its lowest 44% of atoms held and Ni outermost. In rev-vdW-DF2 it had the lowest surface energy, by only 1 to 3%, of 57 endings of 9 low-index faces that aren't polar, each in its smallest cell, at chemical potentials midway between those of the film's equilibria with its two neighbouring solids. In rev-vdW-DF2's tests of this slab with Cl, CO and an adatom, a finer k-mesh than the energies' moved an energy of adsorption by up to 0.007 eV (0.5%), a wider cell (where the site was the same) by 0.009 eV (0.7%), and more held layers by 0.07 eV (5.0%), where the percentages are of those energies' mean size. The film is taken to be this form of the crystal, though it may grow in another, or be amorphous.", "method": "Plane-wave PAW DFT in our DFT code. rev-vdW-DF2 made the structures and vibrations, from starts that learned potentials proposed, and r²SCAN+rVV10, optB88-vdW and RPBE are single points on those structures. optB88-vdW is close kin to rev-vdW-DF2, so their agreement shows little, and RPBE has no dispersion, so it binds large fragments too weakly. A star marks what is adsorbed. Each fragment is alone in its cell on a clean face, where a film that grows is crowded and rough. Energies are electronic, with no zero-point energy unless they say so. The slab is Ni48Si24, with its lowest 32 atoms held, in a cell of 1.05 nm² by 25 Å, with a dipole correction. Its k-mesh is 2×2 shifted for structures and 3×3 for energies, which are extrapolated from a Gaussian smearing of 0.2 eV. Each energy had a search for lower electronic states. rev-vdW-DF2's also tested for a magnet, and the other methods have spin only where it found one. Wavenumbers are with the slab held still, so by the reduced mass the stretch of a bond to one of its atoms is too low, by up to about half where that atom is much the lighter. Reactants and products are each at their lowest found, and apart, from runs that aren't among those timed here. Atoms count as bonded within 1.22 times the sum of their covalent radii plus 0.1 Å, and hollows of different stacking aren't told apart.", "search": "The learned potential PET-MAD began 18 scans and 40 guesses with the bonds half made, and refined the lowest, which it also tried at 24 other places. Another learned potential climbed from 32 copies of the lowest tops. DFT tried 4 of the lowest paths, and a lower one may exist. Moves between sites and conformers are taken to be faster than the step. One calculator jumped between all these structures, which is the likely cause of any warning on its trajectory's energy.", "known_errors": ["Against 15 barriers of small molecules on Ru, Rh, Ir and NiAl, derived from measurements (three are those of functionals that match molecular beams, one of them RPBE), the mean absolute error was 0.41 eV (46% of the mean size) in rev-vdW-DF2, 0.50 (55%) in r²SCAN+rVV10, 0.35 (39%) in optB88-vdW and 0.16 (18%) in RPBE. On average rev-vdW-DF2 put the 7 from the gas 0.56 eV (77%) too low, the 5 splittings on the surface 0.29 eV (31%) too low and the 3 recombinations 0.28 eV (22%) too high. In rev-vdW-DF2, 29 differences between them of over 0.2 eV (0.87 on average) were 58% off, and 86% had the right sign. So rev-vdW-DF2 missed our pass mark (0.2 eV and 25%, with differences under 50% off and 85% right in sign). RPBE met it. Trends between faces are barely tested. No measured case had a halogen, a precursor or a large ligand, or was on Mo or a silicide.", "A random 162 steps were searched again on PET-MAD alone, about three times as hard and from another seed. In rev-vdW-DF2 its top was over 0.1 eV lower (about 14% of a typical barrier) in 24, and that much higher in 11. Only 10 of the lower ones were converged saddles that lead to the products, and those were at most 0.5 eV lower.", "As a test of the program alone, VASP made r²SCAN+rVV10 single points on the same structures for 1099 steps of smaller fragments without spin. Its barriers differed from our DFT code's by a mean 0.004 eV (0.6% of their mean size), and by at most 0.03."], "outcome": "The top is a saddle that was converged on DFT's forces, with a negative curvature along its mode. DFT relaxations from its two sides gave the structures before and after it. Those could stop at 0.05 eV/Å, so either may be a shelf and no true minimum.", "top_above_the_reactants_eV": {"rev-vdW-DF2": 0.33, "r²SCAN+rVV10": 0.37, "optB88-vdW": 0.38, "RPBE": 0.45, "range": "0.12 eV, 31% of their mean size (0.05 eV without RPBE)"}, "reaction_energy_eV": {"rev-vdW-DF2": 0.09, "r²SCAN+rVV10": 0.04, "optB88-vdW": 0.16, "RPBE": -0.2, "range": "0.36 eV, 294% of their mean size (0.12 eV without RPBE)", "signs": "differ, but only by RPBE's"}, "rates": {"about": "By transition-state theory, at kT/h over the highest in free energy of the top and the two sides, with no tunnelling, diffusion or count of equivalent paths. Where two fragments meet, a constant is per site, and is to be multiplied by both coverages. The adsorbate's atoms vibrate harmonically on a rigid slab, with imaginary modes and those under 50 cm⁻¹ raised to that, which understates the entropy of what is loosely bound.", "°C": [200, 300, 400], "forward": {"rev-vdW-DF2_zero_point_change_to_the_top_eV": -0.08, "rev-vdW-DF2_prefactor_over_the_top_at_300_°C_per_s": "1.1e+13", "log10_rate_constant_per_s": {"rev-vdW-DF2": [10.3, 10.8, 11.2], "r²SCAN+rVV10": [9.9, 10.5, 10.9], "optB88-vdW": [9.8, 10.4, 10.9], "RPBE": [9.0, 9.8, 10.4], "range": [1.3, 1.0, 0.8], "range_without_RPBE": [0.5, 0.4, 0.3]}}, "backward": {"rev-vdW-DF2_zero_point_change_to_the_top_eV": -0.02, "rev-vdW-DF2_prefactor_over_the_top_at_300_°C_per_s": "2.3e+12", "log10_rate_constant_per_s": {"rev-vdW-DF2": [9.9, 10.4, 10.7], "r²SCAN+rVV10": [9.0, 9.6, 10.1], "optB88-vdW": [10.2, 10.6, 10.9], "RPBE": [5.6, 6.9, 7.7], "range": [4.6, 3.7, 3.2], "range_without_RPBE": [1.2, 1.0, 0.8]}}}, "in_rev-vdW-DF2": {"apart": {"SiH2N(C(CH3)(NCH3))(CH3)*": "N to 1 Si; Si to 3 Ni and 2 Si; H to 1 Ni (×2)", "SiHN(C(CH3)(NCH3))(CH3)*": "N to 1 Ni; Si to 3 Ni and 1 Si; H to 1 Ni", "H*": "H to 2 Ni"}, "along_the_path": {"before": {"eV_against_the_top_on_the_structures_mesh": -0.3, "parting_Si16–H17_Å": 1.65, "bonded": "N to 1 Ni and 1 Si; Si to 3 Ni and 3 Si; H to 1 Ni (×2)"}, "top": {"eV_against_the_top_on_the_structures_mesh": 0.0, "parting_Si16–H17_Å": 2.33, "bonded": "N to 1 Ni and 1 Si; Si to 3 Ni and 3 Si; H to 1 Ni (×2)"}, "after": {"eV_against_the_top_on_the_structures_mesh": -0.19, "parting_Si16–H17_Å": 2.92, "bonded": "N to 1 Ni and 1 Si; Si to 3 Ni and 2 Si; H to 2 Ni; H to 1 Ni"}}, "at_the_top": {"bonds_to_the_slab_Å": {"N5–Si(s)": [1.93], "N5–Ni(s)": [2.2], "Si16–Ni(s)": [2.18, 2.24, 2.31], "Si16–Si(s)": [2.81, 2.9, 2.92], "H17–Ni(s)": [1.51], "H18–Ni(s)": [1.68]}, "own_bonds_Å": {"C1–N5": 1.48, "N5–C6": 1.37, "C6–C7": 1.5, "C6–N11": 1.34, "N11–C12": 1.47, "N11–Si16": 1.84, "Si16–H18": 1.63}, "bader_charge_e": -0.12, "bader_charges_e": {"C1": 0.29, "N5": -1.31, "C6": 0.96, "C7": 0.02, "N11": -1.42, "C12": 0.3, "Si16": 1.46}, "work_function_eV": {"clean": 4.95, "with_it": 3.63}, "d_band_centre_of_the_bonded_atoms_when_clean_eV": -1.55, "largest_move_of_a_slab_atom_Å": 0.38, "wavenumbers_cm-1": "463i 60 92 100 118 155 176 180 204 234 245 263 305 334 350 390 405 446 535 554 628 644 817 952 987 992 1012 1085 1085 1102 1107 1148 1317 1346 1374 1397 1404 1409 1425 1433 1435 1448 1478 1516 1793 2920 2933 2935 2984 2999 3001 3011 3051 3059", "structure_Å": "C1 0.00 0.00 1.87; H2 0.73 -0.43 1.18; H3 0.54 0.47 2.71; H4 -0.63 -0.83 2.24; N5 -0.79 1.02 1.15; C6 -1.69 1.67 1.96; C7 -2.57 0.90 2.89; H8 -2.50 -0.18 2.69; H9 -3.62 1.19 2.72; H10 -2.33 1.09 3.95; N11 -1.77 3.01 1.92; C12 -2.84 3.67 2.69; H13 -2.75 3.44 3.76; H14 -2.76 4.75 2.55; H15 -3.83 3.35 2.32; Si16 -0.58 4.04 0.98; H17 1.71 4.34 1.29; H18 -0.90 5.51 1.60; Si(s) -0.14 1.71 -0.53; Ni(s) -1.82 0.09 -0.56; Ni(s) -0.72 3.85 -1.32; Si(s) 0.84 5.61 -1.00; Si(s) -2.95 4.33 -0.71; Ni(s) -1.37 5.91 0.04; Ni(s) 1.34 3.48 0.11"}}, "run_times": ["a search for a fragment's poses with the learned potential PET-MAD (90 atoms): 1,410 s on 16 vCPUs (Intel Xeon).", "a search for a step's saddles with the learned potential PET-MAD (90 atoms): 651 s on 16 vCPUs (AMD EPYC).", "rev-vdW-DF2 search for a saddle and its ends in our DFT code, with the learned potential PET-MAD choosing the steps, 2 runs (90 atoms): 294 to 883 s each on 16 vCPUs (AMD EPYC).", "rev-vdW-DF2 relaxation of a slab in our DFT code (72 atoms): 23 s on 16 vCPUs (AMD EPYC).", "rev-vdW-DF2 single point on a slab in our DFT code, with a search for lower electronic states, 3 runs (72 to 90 atoms): 17 to 360 s each on 16 vCPUs (AMD EPYC, Intel Xeon).", "r²SCAN+rVV10 single point on a slab in our DFT code, with a search for lower electronic states, 2 runs (72 to 90 atoms): 100 to 172 s each on 16 vCPUs (AMD EPYC).", "optB88-vdW single point on a slab in our DFT code, with a search for lower electronic states, 2 runs (72 to 90 atoms): 37 to 56 s each on 16 vCPUs (AMD EPYC).", "RPBE single point on a slab in our DFT code, with a search for lower electronic states, 2 runs (72 to 90 atoms): 30 to 57 s each on 16 vCPUs (AMD EPYC, Intel Xeon).", "searches for saddles and their ends with a learned potential, and not DFT (90 atoms): 10 s on one shared H100.", "rev-vdW-DF2 force constants of an adsorbate by finite differences in our DFT code, 3 runs (90 atoms): 460 to 1,339 s each on 16 vCPUs (AMD EPYC, Intel Xeon)."]}